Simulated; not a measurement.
{"material": "amorphous SiO₂/largely crystalline HfO₂ with an oxide layer of 50% In and 50% Na", "family": "dipole layers between amorphous silica and largely crystalline hafnia", "design": {"dopant": "Na", "codopant": "In", "share": 50}, "added_cations_1e14_per_cm2": {"In": 3.63, "Na": 3.63}, "method": "Learned potentials made this structure. NEP89 quenched the two films, and PET-MAD relaxed them, and then, with every mass set to 25 u, melted the middle of the stack at 5000 K, held it at 3200 K for 4.5 ps, cooled it to 1400 K in 9 ps and then to 100 K, and relaxed it. r²SCAN at 500 eV (PAW, Γ point, dipole correction) then relaxed it for up to 12 steps, towards 0.12 eV/Å. Atoms tagged 0 stayed where the potentials put them, and those tagged 2 moved as one body. The undoped stacks' and crystalline oxides' values were calculated beforehand in the DFT code, with the same PAW files. A threshold shift is the vacuum step of a blank, which is the same stack with a layer of HfO₂, less this stack's.", "check_against_measurements": "This method missed its check: for six elements, differences between mean shifts were 0.32 V off, where 0.25 was allowed and predicting no change gives 0.44. That supports a large change's direction, and not its size. The other quantities are unchecked. No measured shift was compared for In. No measured shift was compared for Na.", "limits": "There is no silicon channel, gate metal or fixed charge, and the layer was put at the interface by hand. The potentials have no explicit long-range electrostatics. PET-MAD's energies favour large dipoles more than r²SCAN's do, so it probably exaggerates differences between layers. The slab's free faces can set its gap. The melt's height is fixed by an assumed volume for each oxide, which the added thickness mostly repeats.", "note": "This is one small glass. Its step scatters from glass to glass by 0.6 to 1.2 V, depending on the layer, so only the mean of many is a prediction. A state's shares are as the DFT code divides it among the atoms, and another division would give other shares.", "zero_of_the_shifts": "The blank only adds HfO₂ to HfO₂, which should shift nothing, yet its vacuum step lies 0.26 ± 0.05 V from that of the stack with no layer, for an unknown cause. So the zero of these shifts is unsure by about that much, and those from the blank were mostly more negative than the measured ones.", "threshold_shift_of_all_cells_V": {"mean": -0.918, "standard_error": 0.085, "cells": 128, "mean_from_the_stack_with_no_layer": -0.653}, "r2SCAN": {"vacuum_step_hafnia_less_silica_eV": -0.675, "slab_gap_eV": 3.383, "highest_filled_state_shares": {"Si": 0.01, "O": 0.95, "Hf": 0.02, "Na": 0.0, "In": 0.01}, "lowest_empty_state_shares": {"Si": 0.01, "O": 0.57, "Hf": 0.08, "Na": 0.05, "In": 0.28}, "threshold_shift_V": -0.176, "largest_force_left_eV_per_angstrom": 0.4, "dopants": {"In": {"effective_coordination_number": 4.36, "oxygen_bond_angstrom": 2.114, "share_of_its_oxygens_on_Si": 0.06, "share_of_its_oxygens_on_Hf": 0.88}, "Na": {"effective_coordination_number": 3.36, "oxygen_bond_angstrom": 2.327, "share_of_its_oxygens_on_Si": 0.57, "share_of_its_oxygens_on_Hf": 0.5}}, "Si_O_Si_bridges": 45, "oxygens_on_one_Si": 6, "O_O_bonds": 0}, "structure_from_the_learned_potentials": {"cell_angstrom": [10.5, 10.5, 29.0], "elements": "Si O Si O O O O O O Si O O O O Si Si O Si O Si O O O O Si O Si Si O O Si O O Si Si Si O O O Si O Si O O O Si Si Si Si O O O O O O O O O O O Si Si O O Si O O Si O O O O O O O Hf Hf O O Hf O O O Hf O O Hf O Hf O O Hf O Hf O O Hf Hf O O Hf O O Hf O O O O Hf Hf Hf O O O O O Hf O Hf O O O O O O O O Hf Hf O O O Hf Hf Hf O O O O O O Hf Hf O O Na O O O Na Na In In O In Na O O In O", "tags": "0001010000110101000111100111100111110110010100100001100100011101111000111121211111212121212121111122121121212222111221222221121112212212122212221111111111111111", "positions_angstrom": [[9.522, 5.212, 6.691], [1.116, 10.161, 7.902], [8.882, 2.516, 6.684], [2.811, 9.569, 12.023], [2.77, 6.05, 5.859], [8.29, 3.116, 12.663], [8.828, 3.955, 5.908], [6.67, 3.954, 9.257], [2.35, 8.626, 5.977], [1.227, 9.735, 6.312], [0.375, 9.819, 12.54], [9.745, 5.385, 12.81], [7.623, 1.512, 6.417], [4.581, 8.283, 10.328], [9.323, 7.994, 6.631], [3.381, 4.408, 9.422], [2.025, 3.406, 5.596], [4.542, 7.228, 9.142], [2.175, 1.933, 7.647], [3.29, 0.398, 11.214], [8.276, 1.173, 10.81], [0.799, 1.777, 9.855], [2.641, 1.8, 11.76], [5.944, 7.46, 8.323], [6.15, 8.318, 6.943], [4.888, 0.213, 11.334], [10.136, 6.966, 12.509], [10.221, 8.128, 9.726], [2.913, 0.322, 9.644], [8.635, 5.38, 8.059], [1.447, 2.0, 6.19], [6.966, 9.348, 10.673], [6.184, 2.521, 11.287], [5.853, 7.514, 14.017], [9.471, 4.016, 11.982], [1.492, 2.708, 11.016], [1.71, 0.561, 5.469], [4.276, 3.098, 9.69], [4.586, 7.259, 15.054], [3.375, 7.465, 6.427], [9.518, 6.581, 5.849], [7.469, 1.822, 12.065], [7.717, 8.217, 6.523], [4.27, 5.739, 9.807], [3.365, 7.484, 8.052], [2.111, 4.739, 6.573], [1.385, 8.838, 11.788], [8.258, 4.146, 9.034], [6.875, 0.624, 7.584], [3.033, 4.495, 7.868], [9.944, 7.774, 8.137], [4.828, 4.015, 16.096], [0.341, 3.17, 12.018], [5.924, 9.937, 7.036], [8.842, 2.826, 8.282], [9.54, 9.513, 10.135], [4.935, 7.755, 5.972], [0.576, 4.932, 7.071], [10.242, 9.147, 5.943], [1.254, 8.461, 10.184], [8.16, 10.254, 10.049], [5.805, 2.66, 9.704], [5.98, 1.523, 8.576], [9.698, 7.09, 10.896], [5.49, 9.184, 11.332], [8.952, 4.334, 10.476], [5.186, 0.154, 15.81], [1.67, 0.915, 8.799], [10.326, 1.927, 6.313], [8.086, 10.448, 8.429], [2.106, 4.096, 10.376], [1.282, 7.339, 12.506], [9.562, 7.863, 13.693], [8.473, 4.482, 16.115], [1.391, 4.611, 23.526], [10.324, 9.902, 14.534], [8.397, 6.056, 21.996], [10.155, 6.511, 17.762], [4.53, 8.639, 18.66], [10.218, 7.804, 19.361], [6.656, 6.506, 17.632], [1.35, 1.003, 19.884], [6.64, 2.22, 21.52], [10.318, 2.31, 19.386], [1.385, 2.167, 23.464], [10.109, 1.392, 17.623], [3.14, 3.463, 23.103], [1.335, 6.24, 19.861], [6.641, 3.47, 23.107], [10.105, 9.291, 18.009], [4.894, 9.861, 23.523], [3.157, 2.115, 19.418], [10.138, 7.463, 21.505], [3.163, 7.311, 19.381], [8.362, 8.871, 19.615], [1.691, 8.673, 19.114], [6.977, 10.468, 14.987], [5.041, 10.415, 17.764], [6.644, 10.19, 21.71], [8.397, 9.868, 23.521], [6.36, 2.452, 19.48], [3.144, 4.934, 21.711], [8.734, 10.021, 15.908], [6.584, 7.726, 19.283], [10.141, 10.189, 21.699], [1.702, 3.415, 19.031], [3.139, 2.213, 21.515], [6.56, 1.32, 17.834], [4.895, 0.804, 22.001], [10.144, 8.717, 23.089], [1.392, 0.801, 21.988], [10.133, 2.217, 21.509], [8.454, 1.264, 19.764], [7.169, 3.844, 18.393], [8.309, 6.361, 19.799], [8.393, 2.175, 23.472], [4.895, 6.052, 22.0], [0.07, 1.326, 14.579], [3.146, 8.715, 23.093], [6.655, 7.468, 21.514], [3.148, 7.461, 21.51], [3.146, 10.186, 21.702], [4.888, 4.613, 23.531], [2.972, 6.112, 17.702], [3.131, 0.91, 17.723], [1.394, 7.42, 23.458], [9.841, 4.122, 18.738], [1.15, 5.038, 17.941], [8.392, 5.352, 17.98], [8.404, 7.424, 23.471], [6.644, 4.94, 21.717], [4.642, 3.39, 19.277], [8.392, 0.808, 21.994], [1.394, 6.047, 21.992], [8.448, 10.35, 18.089], [4.887, 2.17, 23.477], [4.904, 0.854, 19.835], [4.9, 7.421, 23.469], [8.394, 4.618, 23.528], [10.143, 4.934, 21.707], [4.98, 6.454, 19.933], [6.65, 8.718, 23.099], [10.14, 3.464, 23.099], [1.395, 9.861, 23.514], [6.47, 6.135, 13.546], [8.358, 6.329, 14.747], [1.352, 9.456, 15.659], [6.913, 8.488, 14.745], [5.344, 8.465, 12.747], [2.895, 2.72, 15.782], [6.114, 4.894, 11.869], [6.65, 3.238, 16.313], [4.814, 5.975, 16.643], [6.751, 9.275, 17.814], [9.79, 2.726, 15.817], [2.654, 8.053, 14.452], [7.074, 0.702, 13.115], [0.966, 3.98, 16.311], [1.4, 10.193, 17.619], [7.804, 1.878, 15.453]]}, "structure_after_r2SCAN": {"cell_angstrom": [10.5, 10.5, 29.0], "elements": "Si O Si O O O O O O Si O O O O Si Si O Si O Si O O O O Si O Si Si O O Si O O Si Si Si O O O Si O Si O O O Si Si Si Si O O O O O O O O O O O Si Si O O Si O O Si O O O O O O O Hf Hf O O Hf O O O Hf O O Hf O Hf O O Hf O Hf O O Hf Hf O O Hf O O Hf O O O O Hf Hf Hf O O O O O Hf O Hf O O O O O O O O Hf Hf O O O Hf Hf Hf O O O O O O Hf Hf O O Na O O O Na Na In In O In Na O O In O", "tags": "0001010000110101000111100111100111110110010100100001100100011101111000111121211111212121212121111122121121212222111221222221121112212212122212221111111111111111", "positions_angstrom": [[9.522, 5.212, 6.691], [1.116, 10.161, 7.902], [8.882, 2.516, 6.684], [2.77, 9.534, 12.05], [2.77, 6.05, 5.859], [8.321, 3.011, 12.677], [8.828, 3.955, 5.908], [6.67, 3.954, 9.257], [2.35, 8.626, 5.977], [1.227, 9.735, 6.312], [0.321, 9.756, 12.51], [9.623, 5.361, 12.798], [7.623, 1.512, 6.417], [4.605, 8.228, 10.384], [9.323, 7.994, 6.631], [3.38, 4.397, 9.418], [2.025, 3.406, 5.596], [4.542, 7.228, 9.142], [2.175, 1.933, 7.647], [3.234, 0.362, 11.222], [8.331, 1.208, 10.713], [0.792, 1.783, 9.844], [2.605, 1.777, 11.766], [5.944, 7.46, 8.323], [6.15, 8.318, 6.943], [4.834, 0.226, 11.284], [10.014, 6.927, 12.45], [10.216, 8.099, 9.724], [2.882, 0.29, 9.65], [8.635, 5.38, 8.059], [1.447, 2.0, 6.19], [6.949, 9.371, 10.596], [6.208, 2.474, 11.282], [5.631, 7.415, 13.906], [9.44, 3.978, 11.985], [1.472, 2.706, 11.013], [1.71, 0.561, 5.469], [4.299, 3.112, 9.721], [4.242, 7.191, 14.732], [3.375, 7.465, 6.427], [9.518, 6.581, 5.849], [7.511, 1.749, 12.01], [7.717, 8.217, 6.523], [4.257, 5.734, 9.795], [3.365, 7.484, 8.052], [2.111, 4.739, 6.573], [1.347, 8.76, 11.815], [8.258, 4.146, 9.034], [6.875, 0.624, 7.584], [3.033, 4.495, 7.868], [9.944, 7.774, 8.137], [4.298, 3.924, 15.743], [0.353, 3.2, 12.031], [5.924, 9.937, 7.036], [8.842, 2.826, 8.282], [9.552, 9.491, 10.132], [4.935, 7.755, 5.972], [0.576, 4.932, 7.071], [10.242, 9.147, 5.943], [1.251, 8.4, 10.198], [8.187, 10.253, 10.031], [5.825, 2.649, 9.708], [5.98, 1.523, 8.576], [9.632, 7.038, 10.825], [5.502, 9.232, 11.304], [8.966, 4.279, 10.468], [4.732, -0.165, 15.43], [1.67, 0.915, 8.799], [10.326, 1.927, 6.313], [8.086, 10.448, 8.429], [2.108, 4.082, 10.37], [1.147, 7.269, 12.497], [9.319, 7.848, 13.548], [7.923, 4.291, 15.795], [0.904, 4.403, 23.21], [10.033, 9.776, 14.419], [7.909, 5.848, 21.68], [9.628, 6.335, 17.42], [3.564, 8.464, 17.834], [9.738, 7.599, 19.061], [6.171, 6.26, 17.352], [0.884, 0.813, 19.528], [6.152, 2.013, 21.204], [9.832, 2.154, 19.078], [0.898, 1.96, 23.148], [9.447, 1.289, 17.356], [2.653, 3.256, 22.787], [0.843, 6.02, 19.527], [6.154, 3.262, 22.791], [9.674, 9.154, 17.747], [4.407, 9.654, 23.207], [2.717, 1.998, 19.097], [9.651, 7.255, 21.19], [2.623, 7.128, 19.023], [7.954, 8.647, 19.352], [1.13, 8.495, 19.053], [6.593, 10.225, 14.661], [4.495, 10.191, 17.403], [6.157, 9.982, 21.394], [7.91, 9.66, 23.205], [5.933, 2.147, 19.149], [2.657, 4.726, 21.395], [8.302, 9.938, 15.687], [6.226, 7.437, 19.039], [9.654, 9.982, 21.383], [1.213, 3.219, 18.678], [2.652, 2.005, 21.199], [6.087, 1.077, 17.461], [4.407, 0.597, 21.685], [9.657, 8.509, 22.773], [0.905, 0.594, 21.672], [9.646, 2.009, 21.193], [7.936, 1.049, 19.492], [6.757, 3.559, 18.1], [7.818, 6.131, 19.492], [7.905, 1.967, 23.156], [4.407, 5.845, 21.684], [-0.322, 1.211, 14.356], [2.658, 8.508, 22.777], [6.167, 7.26, 21.198], [2.661, 7.254, 21.194], [2.659, 9.978, 21.386], [4.401, 4.406, 23.215], [2.444, 5.875, 17.38], [2.696, 0.856, 17.379], [0.907, 7.212, 23.143], [9.366, 3.98, 18.496], [0.631, 4.853, 17.604], [7.904, 5.117, 17.64], [7.917, 7.216, 23.155], [6.156, 4.733, 21.401], [4.248, 3.19, 19.001], [7.905, 0.601, 21.678], [0.906, 5.84, 21.676], [7.963, 10.148, 17.837], [4.4, 1.963, 23.161], [4.403, 0.62, 19.503], [4.412, 7.213, 23.153], [7.906, 4.411, 23.212], [9.656, 4.727, 21.391], [4.471, 6.433, 19.584], [6.162, 8.51, 22.783], [9.652, 3.256, 22.783], [0.908, 9.654, 23.198], [6.223, 6.118, 13.261], [8.103, 6.26, 14.568], [1.07, 9.432, 15.549], [6.676, 8.189, 14.845], [5.403, 8.701, 12.818], [2.234, 2.583, 15.381], [5.669, 4.79, 11.762], [6.074, 3.063, 16.045], [4.283, 5.89, 16.33], [6.159, 9.066, 17.784], [9.188, 2.529, 15.517], [3.034, 9.004, 14.528], [7.143, 0.456, 12.856], [0.365, 3.802, 15.995], [1.047, 10.002, 17.564], [7.174, 1.718, 15.083]]}, "run_times": ["melt and quench of 2 cells with the learned potential PET-MAD, 64 runs (160 atoms): 1,886 to 6,805 s each on 4 vCPUs (AMD EPYC, Intel Xeon).", "r²SCAN relaxation, 128 runs (160 atoms): 115 to 591 s each on 16 vCPUs (AMD EPYC, Intel Xeon).", "HSE06 single point, 4 runs (160 atoms): 429 to 851 s each on 16 vCPUs (AMD EPYC, Intel Xeon)."]}